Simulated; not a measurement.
{"series": "Atoms on a site of Se, beside another of the same in the same plane of atoms, in monolayer InSe", "what_changes": "what is put in", "about": "These values are gathered from the members' own records, and the series may have further members that aren't given here. A pair of members is compared in the methods that have both. The methods disagree on it if two put it in opposite orders, each by more than any stated margin, and it's otherwise too close to tell if one is within that margin. Signs are counted likewise. A percentage is null where the mean size is within the margin. Agreement between methods doesn't show that they're right.", "quantities": [{"quantity": "the neutral defect's formation energy, with every element from its own phase, in eV", "methods_and_checks": ["Plane-wave DFT, of single defects or pairs in free-standing monolayers, in cells of 72 to 252 sites at Γ, with no spin–orbit coupling. Each charge's lowest shape and spin was searched for, and charged cells are corrected to a lone defect. HSE06, r²SCAN+rVV10 and rev-vdW-DF2 are relaxed on their own lattices. The screened hybrid, whose exact exchange follows the sheet's screening, is a single point on HSE06's structure. X_Y is X on a site of Y, v a vacancy, ad an adatom and i an interstitial. The levels missed their lab check, by about 15% of the gap against 12 that were measured on substrates, and ordered those no better than chance. HSE06's type of doping was right in 24 of 26 cases. No formation energy was checked against a measurement."], "members": [{"member": "C_Se–C_Se", "HSE06": 8.24, "r²SCAN+rVV10": 8.14, "rev-vdW-DF2": 7.44}, {"member": "N_Se–N_Se", "note": "At the charge 0, r²SCAN+rVV10 has another shape or spin than HSE06, and rev-vdW-DF2 starts from that.", "HSE06": 6.47, "r²SCAN+rVV10": 5.67, "rev-vdW-DF2": 5.31}, {"member": "O_Se–O_Se", "HSE06": -1.26, "r²SCAN+rVV10": -2.06, "rev-vdW-DF2": -2.23}, {"member": "Cl_Se–Cl_Se", "HSE06": 0.39, "r²SCAN+rVV10": -0.16, "rev-vdW-DF2": -0.42}], "agreement": {"margin": 0.1, "all methods": {"on_each_member's_sign": {"agree": 3, "disagree": 1}, "on_each_pair's_order": {"agree": 6, "disagree": 0}}, "r²SCAN+rVV10 against HSE06": {"on_each_member's_sign": {"agree": 3, "disagree": 1}, "on_each_pair's_order": {"agree": 6, "disagree": 0}, "mean_difference": -0.562, "mean_absolute_difference_as_percent_of_the_mean_size": 13.8, "mean_absolute_difference_in_changes_between_members_as_percent_of_their_mean_size": 6.8}, "rev-vdW-DF2 against HSE06": {"on_each_member's_sign": {"agree": 3, "disagree": 1}, "on_each_pair's_order": {"agree": 6, "disagree": 0}, "mean_difference": -0.935, "mean_absolute_difference_as_percent_of_the_mean_size": 22.9, "mean_absolute_difference_in_changes_between_members_as_percent_of_their_mean_size": 3.6}}}, {"quantity": "the (+1/0) level, in eV above the middle of each method's own gap", "methods_and_checks": ["Plane-wave DFT, of single defects or pairs in free-standing monolayers, in cells of 72 to 252 sites at Γ, with no spin–orbit coupling. Each charge's lowest shape and spin was searched for, and charged cells are corrected to a lone defect. HSE06, r²SCAN+rVV10 and rev-vdW-DF2 are relaxed on their own lattices. The screened hybrid, whose exact exchange follows the sheet's screening, is a single point on HSE06's structure. X_Y is X on a site of Y, v a vacancy, ad an adatom and i an interstitial. The levels missed their lab check, by about 15% of the gap against 12 that were measured on substrates, and ordered those no better than chance. HSE06's type of doping was right in 24 of 26 cases. No formation energy was checked against a measurement."], "members": [{"member": "C_Se–C_Se", "note": "HSE06's gap is 2.27 eV.", "HSE06": -0.44, "screened hybrid": -0.46, "r²SCAN+rVV10": -0.56, "rev-vdW-DF2": -0.41}, {"member": "N_Se–N_Se", "note": "HSE06's gap is 2.27 eV. At the charge 0, r²SCAN+rVV10 has another shape or spin than HSE06, and rev-vdW-DF2 starts from that.", "HSE06": -1.06, "screened hybrid": -1.02, "r²SCAN+rVV10": -1.04, "rev-vdW-DF2": -0.8}, {"member": "O_Se–O_Se", "note": "No such level was found in or near the gap."}, {"member": "Cl_Se–Cl_Se", "note": "HSE06's gap is 2.27 eV. In HSE06 the charge +1 is never the lowest (negative U).", "HSE06": -0.33, "screened hybrid": -0.34, "r²SCAN+rVV10": -0.39, "rev-vdW-DF2": -0.28}], "agreement": {"margin": 0.1, "all methods": {"on_each_member's_sign": {"agree": 3, "disagree": 0}, "on_each_pair's_order": {"agree": 3, "disagree": 0}}, "screened hybrid against HSE06": {"on_each_member's_sign": {"agree": 3, "disagree": 0}, "on_each_pair's_order": {"agree": 3, "disagree": 0}, "mean_difference": 0.00333, "mean_absolute_difference_as_percent_of_the_mean_size": 3.8, "mean_absolute_difference_in_changes_between_members_as_percent_of_their_mean_size": 8.2}, "r²SCAN+rVV10 against HSE06": {"on_each_member's_sign": {"agree": 3, "disagree": 0}, "on_each_pair's_order": {"agree": 3, "disagree": 0}, "mean_difference": -0.0533, "mean_absolute_difference_as_percent_of_the_mean_size": 10.9, "mean_absolute_difference_in_changes_between_members_as_percent_of_their_mean_size": 19.2}, "rev-vdW-DF2 against HSE06": {"on_each_member's_sign": {"agree": 3, "disagree": 0}, "on_each_pair's_order": {"agree": 3, "disagree": 0}, "mean_difference": 0.113, "mean_absolute_difference_as_percent_of_the_mean_size": 18.6, "mean_absolute_difference_in_changes_between_members_as_percent_of_their_mean_size": 31.5}}}, {"quantity": "the (0/-1) level, in eV above the middle of each method's own gap", "methods_and_checks": ["Plane-wave DFT, of single defects or pairs in free-standing monolayers, in cells of 72 to 252 sites at Γ, with no spin–orbit coupling. Each charge's lowest shape and spin was searched for, and charged cells are corrected to a lone defect. HSE06, r²SCAN+rVV10 and rev-vdW-DF2 are relaxed on their own lattices. The screened hybrid, whose exact exchange follows the sheet's screening, is a single point on HSE06's structure. X_Y is X on a site of Y, v a vacancy, ad an adatom and i an interstitial. The levels missed their lab check, by about 15% of the gap against 12 that were measured on substrates, and ordered those no better than chance. HSE06's type of doping was right in 24 of 26 cases. No formation energy was checked against a measurement."], "members": [{"member": "C_Se–C_Se", "note": "HSE06's gap is 2.27 eV. At the charge -1, r²SCAN+rVV10 has another shape or spin than HSE06, and rev-vdW-DF2 starts from that.", "HSE06": 0.91, "screened hybrid": 0.85, "r²SCAN+rVV10": 0.74}, {"member": "N_Se–N_Se", "note": "HSE06's gap is 2.27 eV. At the charge 0, r²SCAN+rVV10 has another shape or spin than HSE06, and rev-vdW-DF2 starts from that.", "HSE06": 0.39, "screened hybrid": 0.22, "r²SCAN+rVV10": 0.2, "rev-vdW-DF2": 0.38}, {"member": "O_Se–O_Se", "note": "No such level was found in or near the gap."}, {"member": "Cl_Se–Cl_Se", "note": "HSE06's gap is 2.27 eV. At the charge -1 the carrier is lower when spread over the cell in HSE06, where a higher state that holds it is counted.", "HSE06": 1.48, "screened hybrid": 1.49, "r²SCAN+rVV10": 1.34}], "agreement": {"margin": 0.1, "all methods": {"on_each_member's_sign": {"agree": 3, "disagree": 0}, "on_each_pair's_order": {"agree": 3, "disagree": 0}}, "screened hybrid against HSE06": {"on_each_member's_sign": {"agree": 3, "disagree": 0}, "on_each_pair's_order": {"agree": 3, "disagree": 0}, "mean_difference": -0.0733, "mean_absolute_difference_as_percent_of_the_mean_size": 8.6, "mean_absolute_difference_in_changes_between_members_as_percent_of_their_mean_size": 16.5}, "r²SCAN+rVV10 against HSE06": {"on_each_member's_sign": {"agree": 3, "disagree": 0}, "on_each_pair's_order": {"agree": 3, "disagree": 0}, "mean_difference": -0.167, "mean_absolute_difference_as_percent_of_the_mean_size": 18.0, "mean_absolute_difference_in_changes_between_members_as_percent_of_their_mean_size": 4.6}}}]}